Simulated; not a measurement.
{"material": "amorphous Si₆₇N₃₃ at 2.723 g/cm³", "nominal_atomic_percent": {"N": 33.0, "Si": 67.0}, "how_its_cells_were_made": "Learned potentials (NEPs) cooled 6 melts of about 100 atoms (starting temperature 3100 to 3300 K) at 5.4 to 86 K/ps, at the stated density. Of several coolings of each, the amorphous one of lowest energy was annealed by the learned potential PET-MAD. The amorphous ones were 6 from NEP89. VASP, in r²SCAN+rVV10 without spin, then relaxed each glass's atoms at 0 K. Springs hindered gas molecules from forming while it was hot. The density is an input. So fast a quench leaves far more dangling bonds than a real film has, and the composition may really crystallise or unmix.", "cell": "Number 2 of 6. One cell's values scatter about the glass's.", "atoms_in_the_cell": {"N": 34, "Si": 69}, "structure": {"method": "A learned potential's quench, last relaxed in r²SCAN+rVV10 by our DFT code.", "cubic_cell_side_angstrom": 11.376, "positions_angstrom": {"N": [[10.41, 9.25, 3.84], [8.08, 10.86, 4.06], [2.89, 3.44, 1.19], [9.65, 4.2, 2.61], [1.84, 9.63, 3.77], [0.76, 7.66, 2.25], [6.51, 0.64, 2.16], [2.42, 6.09, 0.84], [5.04, 2.02, 0.4], [9.18, 1.31, 2.14], [5.57, 5.73, 7.08], [1.18, 4.8, 3.04], [5.7, 6.62, 4.44], [1.01, 3.1, 10.63], [9.35, 7.28, 2.0], [10.55, 6.49, 4.34], [8.44, 10.06, 1.27], [5.92, 1.13, 5.23], [11.14, 0.55, 4.02], [7.24, 3.33, 1.77], [8.18, 8.01, 4.84], [3.82, 7.9, 2.71], [2.47, 9.51, 0.94], [11.06, 5.29, 0.81], [9.25, 10.02, 6.45], [2.42, 0.86, 0.47], [0.3, 2.44, 1.77], [5.44, 3.87, 4.99], [8.21, 2.46, 4.4], [4.08, 2.6, 7.08], [6.65, 8.26, 2.49], [0.21, 10.96, 1.81], [7.93, 5.21, 5.28], [4.07, 5.04, 2.91]], "Si": [[9.07, 6.54, 5.32], [2.63, 4.87, 2.04], [10.64, 7.71, 3.12], [4.08, 3.33, 11.23], [8.64, 10.61, 10.98], [8.57, 2.84, 2.76], [10.28, 9.03, 7.46], [3.96, 6.42, 7.35], [4.53, 0.3, 4.53], [3.55, 6.37, 10.91], [1.43, 10.79, 0.6], [0.52, 10.91, 9.85], [5.46, 9.88, 7.72], [2.47, 8.93, 5.27], [0.35, 5.76, 8.75], [4.13, 0.54, 0.29], [5.5, 5.02, 10.67], [2.65, 5.42, 8.95], [6.19, 5.35, 5.46], [0.3, 10.38, 3.47], [9.32, 5.6, 1.52], [4.59, 3.47, 3.52], [7.29, 0.97, 8.74], [7.33, 3.01, 7.58], [1.98, 9.21, 9.11], [8.93, 3.84, 10.25], [9.06, 1.48, 10.15], [5.01, 11.03, 2.24], [7.66, 0.91, 5.04], [2.73, 3.44, 6.26], [3.3, 1.47, 8.16], [7.48, 4.55, 0.55], [0.6, 5.45, 4.6], [0.67, 3.21, 7.62], [8.61, 3.62, 5.65], [6.41, 4.99, 8.43], [4.12, 8.39, 8.75], [11.15, 4.35, 10.53], [8.83, 0.25, 7.02], [0.83, 6.75, 0.78], [4.12, 6.54, 3.76], [11.29, 4.05, 2.17], [5.09, 8.76, 1.81], [1.35, 0.62, 6.99], [2.43, 3.18, 9.55], [9.9, 6.7, 7.5], [2.53, 6.59, 5.45], [0.47, 7.72, 10.08], [6.55, 8.09, 4.22], [5.13, 8.13, 10.89], [8.07, 11.35, 2.38], [5.91, 2.25, 1.87], [2.86, 2.02, 4.31], [8.36, 6.0, 9.15], [5.56, 2.57, 6.16], [6.89, 9.7, 9.59], [5.05, 0.22, 9.3], [4.85, 9.54, 5.42], [7.41, 7.61, 10.65], [1.65, 2.38, 0.69], [2.25, 8.66, 2.36], [9.0, 9.58, 4.8], [10.98, 3.6, 5.62], [10.85, 1.04, 2.35], [0.69, 1.61, 4.99], [10.74, 1.18, 8.42], [1.14, 9.65, 7.01], [8.04, 8.33, 1.44], [10.19, 9.33, 9.79]]}}, "density": {"method": "It's an input.", "g_per_cm3": 2.72}, "pressure": {"method": "The static pressure at that density, in r²SCAN+rVV10 by our DFT code.", "known_error": "It was within 1.5 GPa of VASP's in 19 films. It depends on the quench, and isn't a prediction of a deposited film's stress.", "gpa": 0.6}, "thermal_conductivity": {"method": "Calculated by the harmonic theory of Allen and Feldman, in r²SCAN+rVV10 without spin, by our plane-wave PAW DFT code. That relaxed the cell's atoms again at its volume, to 0.003 eV/Å, and found its force constants by perturbation theory, at 500 eV and the k-point (¼, ¼, ¼). They were interpolated to 4×4×4 wavevectors. The long-ranged forces of the Born charges are left out in this cell, where the filled and empty levels at that k-point, which may be a defect's, lie within 0.5 eV, and the levels there are smeared by 0.05 eV. A mode's diffusivity sums its couplings to the others by the heat flux, and we gave that sum's delta function a Gaussian's standard deviation of 1.3 meV, which is four spacings of the lower half of the modes. The modes have Bose–Einstein statistics, and the structure is frozen at every temperature. Anharmonicity, the long free paths of sound waves, any electrons' heat and a film's interfaces are left out.", "known_error": "It failed its check, and can read far too low. For 17 films of silicon nitride, silicon and carbon at room temperature, it gave a median 0.7 of the measured value, and 0.4 to 1.0 for eight in ten. It told them apart no better than one constant does. Hydrogenated silicon came out at a third of the measured value, and a bulk diamond-like carbon at under a tenth. Three carbon films read 0.8 to 1.5 at room temperature, and 0.4 to 0.9 at 100 K.", "cautions": ["Some of these results are doubtful; see the notes after them."], "at_300_k_w_per_m_k": 0.947, "along_x_y_and_z_at_300_k_w_per_m_k": [1.03, 1.03, 0.779], "by_temperature_w_per_m_k": {"100 K": 0.459, "150 K": 0.667, "200 K": 0.802, "250 K": 0.889, "300 K": 0.947, "400 K": 1.02, "500 K": 1.05, "600 K": 1.08}, "notes_on_the_results": {"cautions": ["In this cell, halving or doubling the Gaussian changes the value at 100 K by 15%."]}}, "run_times": ["r²SCAN+rVV10 relaxation, perturbation theory and Allen–Feldman sums in our DFT code (103 atoms): 593 s on 16 vCPUs (AMD EPYC)."]}